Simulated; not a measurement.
{"formula": "LaMnF5", "space_group": "C2/c", "property": "lattice thermal conductivity", "of": {"temperature_K": 300}, "method": {"name": "the phonons' Boltzmann equation with three-phonon, four-phonon and isotope scattering but none by spins, and wave-like tunnelling between branches, on forces from r²SCAN+U", "program": "The DFT code, phono3py 4.13 and FourPhonon 1.3, with our own scripts for the force constants", "known_error": "In our tests near 300 K, some in PBEsol, crystals that were too anharmonic for this method or had imaginary modes came out at 0.3 to 4 times the measured value."}, "notes": ["The crystal is taken as perfectly ordered, and any mixing of its elements on one kind of site, as in a solid solution, would usually lower the conductivity, and greatly if their masses differ widely.", "The forces are those of the antiferromagnetic state that was calculated, at 0 K. Heat that the spins carry is left out, and so is their scattering of phonons. That scattering would lower the lattice's part, above all where the spins are disordered. In our test at 300 K, MnF₂, MnO and MnTe, and NiO and Fe₂O₃ with a U, came out at 0.7 to 1.4 times their measured conductivities, but Cr₂O₃ at 3.4 times.", "An element's sites are numbered in the order in which the structure lists them.", "Wavevectors q are in the reciprocal axes of the conventional cell.", "The remaining notes are on the crystal's structure and ground state.", "In our tests on five chlorides and bromides, the gap in r²SCAN with a U was up to 1.5 eV too narrow. We have tested no fluoride, whose gap may be several eV too narrow.", "r²SCAN+U can choose the wrong magnetic order, or give one to a crystal that really has none."], "caution": "Some of these results are doubtful; see the notes after them.", "structure": {"cell": {"a": 9.526, "b": 6.965, "c": 8.054, "beta": 114.9}, "sites": [["La", "4e", 0, 0.4469, 0.25], ["Mn", "4a", 0, 0, 0], ["F", "4e", 0, 0.1003, 0.25], ["F", "8f", 0.0074, 0.3095, 0.9677], ["F", "8f", 0.2375, 0.0198, 0.6216]], "relaxed_in": "r²SCAN+U (U = 1.7 eV on Mn)", "starting_structure": "a guess, made by putting other elements into a known structure and scaling its cell"}, "values": {"conductivity_W_per_m_K": null}, "ground_state": {"method": "r²SCAN+U", "program": "dft", "energy_above_hull_meV_per_atom": 102, "magnetic_order": "antiferromagnetic"}, "notes_on_the_results": {"notes": ["The conductivity isn't settled, since at 300 K the calculated widths of its phonons are on average 12.8% of their frequencies, and we trust this perturbation theory only up to 8%. Without four-phonon scattering, whose calculated rates are unsure once they are so high, the mean width would be 7.0%. The fitted force constants give no imaginary phonon.", "The solution itself came to 1.41 W/(m K), as a mean over directions. That and the figures below may be far off, and count as no values. In our tests, crystals that were too anharmonic mostly came out at 0.4 to 0.9 times their measured conductivities, but CuI at 4 times. The force constants were fitted to the forces in 100 randomly displaced supercells, with Born charges found by perturbation theory with PBEsol+U, on the crystal as relaxed in that, with a U of 3.9 eV on Mn.", "By direction, the solution came to 1.85 W/(m K) along a, 0.99 along b and 1.29 along c, and its principal values are 0.99, 1.29 and 1.95. The lowest lies along b.", "The heat capacity is 2.14 MJ/(m³ K). In displacements as large as classical thermal motion's, the cubic forces are 23% of the harmonic ones. The strongest bonds set that figure, which says little of a loosely held atom. Over all the modes, most of which carry little heat, the phonons' widths are on average 12.8% of their frequencies, and would be 7.0% without four-phonon scattering. Four-phonon collisions make 36% of the scattering of those that carry the heat.", "Half of the heat is carried by phonons below 58 cm⁻¹, and nine tenths below 363, in a spectrum that reaches 560. Half is carried by free paths of over 1.8 nm, in modes that hold 2.6% of the heat capacity. Half is carried by phonons that are faster than 2.6 km/s, and half by those that live longer than 0.59 ps. These medians follow whichever modes still carry the heat, so more scattering can raise them.", "By frequency, in steps of 50 cm⁻¹ from zero, the shares of the heat are 44, 19, 9, 6, 5, 4, 3, 4 and 4%, with 3% above 450. By branch, counted from the lowest at each wavevector, the first 6 carry 24, 18, 6, 5, 3 and 2%, and the other 36 together 41%.", "These are the 8 modes with the largest shares of the heat on this mesh of 630 wavevectors, each with its number of equivalent wavevectors, its frequency, speed and lifetime, and their joint share: branch 1 at q = (0, 1/9, 1/7), ×4, 21 cm⁻¹, 2.5 km/s, 20 ps, 2.3%; branch 2 at q = (0, 0, 1/7), ×2, 21 cm⁻¹, 6.6 km/s, 4.4 ps, 2.3%; branch 2 at q = (1/5, 0, −1/7), ×2, 33 cm⁻¹, 4.4 km/s, 8.3 ps, 2.1%; branch 2 at q = (0, 1/9, 1/7), ×4, 23 cm⁻¹, 6.2 km/s, 2.6 ps, 1.9%; branch 1 at q = (0, 0, 1/7), ×2, 17 cm⁻¹, 2.7 km/s, 20 ps, 1.8%; branch 1 at q = (0, 2/9, 1/7), ×4, 26 cm⁻¹, 5.6 km/s, 3.5 ps, 1.8%; branch 2 at q = (1/5, 1/9, −1/7), ×4, 37 cm⁻¹, 5.6 km/s, 2.6 ps, 1.7%; branch 1 at q = (1/5, 1/9, −1/7), ×4, 21 cm⁻¹, 2.4 km/s, 13 ps, 1.7%. The modes nearest Γ also stand for the longer waves that the mesh misses, so their shares, and those of the lowest frequencies, depend on the mesh. The four-phonon rates are sampled at random, so the lifetime and share of a mode that is scattered mostly that way can be far off.", "It would be 55% higher without four-phonon scattering, the same with one isotope of each element, and the same by relaxation times, which treat every collision as resisting the flow. Tunnelling between modes gives 40% of it, or 0.56 W/(m K), which is left out of the shares of the heat above. Our own correction for the longest sound waves, which phono3py's mesh samples poorly, gives 6% of the conductivity. In grains of 100 nm, whose walls scatter every phonon, it is 1.33 W/(m K), or 94% as much. That includes 0.56 W/(m K) of tunnelling, which was calculated again with the walls' scattering added to the modes' widths. Of the heat in those grains, tunnelling aside, half is carried below 66 cm⁻¹ and nine tenths below 377, and the lowest three branches carry 44%. With tunnelling, the conductivity within such a grain is 1.77 W/(m K) along a, 0.93 along b and 1.21 along c. Tunnelling isn't calculated again for the mean values without four-phonon scattering and with one isotope of each element, but is held at 0.56 W/(m K).", "By the fitted force constants, the lowest optical mode at Γ is 36 cm⁻¹, with 100% of its kinetic energy on F (56% on F3 and 37% on F2); and the lowest mode of the waves that double the cell, at the zone-boundary point q = (1, 0, 0), is 23 cm⁻¹, moving the atoms mostly along c, with 59% of its kinetic energy on La, 22% on F (14% on F2) and 18% on Mn. Under 40 cm⁻¹ the fit can be off by tens of cm⁻¹, and can hide a weak instability. A mode can be low because its atoms are heavy, so these shares needn't show which atom is held most loosely.", "At 300 K its phonons are strongly damped. Heat then also shifts their frequencies, which is left out, and can change the value by a third or more.", "A separate calculation of its harmonic spectrum, by frozen waves, found no imaginary mode at its own wavevectors."]}, "run_times": {"this_property": ["Drawing of randomly displaced supercells: 2 s on 4 vCPUs (AMD EPYC).", "r²SCAN+U single point, 102 runs (spin-polarised): from 6 s (42 atoms, 6 k-points) to 89 s (70 atoms, 6 k-points) on 16 vCPUs, summing to 51 min.", "r²SCAN+U single point, 2 runs (42 atoms, 4 k-points, spin-polarised): 30 to 35 s each on 4 vCPUs (Intel Xeon).", "PBEsol+U single point (14 atoms, 45 k-points, spin-polarised): 16 s on 4 vCPUs (Intel Xeon).", "PBEsol+U single point (14 atoms, 180 k-points, spin-polarised): 23 s on 16 vCPUs (Intel Xeon).", "PBEsol+U relaxation (14 atoms, 45 k-points, spin-polarised, 5 steps): 8 s on 16 vCPUs (AMD EPYC).", "PBEsol+U single point with band energies, 2 runs (14 atoms, 180 k-points, spin-polarised): 22 s (bands at 81 k-points) and 48 s (bands at 179 k-points) on 16 vCPUs (Intel Xeon).", "PBEsol+U DFPT permittivity and Born charges with their ground state (14 atoms, 45 k-points, further k-points of its own for the field's response, spin-polarised): 50 s on 16 vCPUs (Intel Xeon).", "phono3py and FourPhonon, phonon Boltzmann transport with three-phonon scattering and randomly sampled four-phonon processes, after a fit of force constants to given forces (14 atoms, 630 three-phonon q-points): 9.6 min on 16 vCPUs (AMD EPYC).", "Together these used 17 vCPU-hours."]}}